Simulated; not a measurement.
{"formula": "C6H4PbS2", "space_group": "P2_1/c", "property": "orbital make-up of the electronic states", "method": {"name": "r²SCAN+rVV10, with Löwdin's projections of the states", "program": "our DFT code", "known_error": "In our tests on 61 crystals, our DFT code and VASP agreed within 0.05 eV on a centre and 1 point on a share nine times in ten, but another choice of orbitals often changes a share by 10 to 60% of itself, and typically moves a centre by 0.1 eV, or by 0.3 for an early metal's d and 0.7 for a metal's p."}, "notes": ["Our DFT code projects the states on free atoms' orbitals, made orthogonal by Löwdin's method, and our own script averages over energy, so counts and shares are approximate.", "A shell's centre is the mean energy of the middle 80% of its filled states, over all its element's atoms, and its marks are the means around their 10% and 90% points. Its count includes its share of the bonds, so a formally empty shell has one too.", "The shares of the highest filled and the lowest empty state are means over any states that are degenerate with them. Those within 0.3 eV can differ, since a flatter band nearby can outweigh that state.", "The rest of the states lies in shells that aren't named, such as most elements' outer s, or in no orbital, as between the atoms.", "These states are calculated without spin–orbit coupling, which would split Pb 6p.", "The remaining notes are on the crystal's structure and ground state.", "Without spin–orbit coupling, the gap in r²SCAN+rVV10 of a compound of Pb, Bi or Po can be far wider than the real one, as it is in PbTe and Bi₂Te₃.", "With spin–orbit coupling a gap in r²SCAN+rVV10 is usually too narrow, so it needn't be nearer the real one than the gap without."], "structure": {"cell": {"a": 7.41, "b": 5.157, "c": 17.494, "beta": 92.41}, "sites": [["Pb", "4e", 0.2485, 0.1281, 0.2496], ["C", "4e", 0.0484, 0.6817, 0.9459], ["C", "4e", 0.0532, 0.5346, 0.0774], ["C", "4e", 0.1015, 0.7149, 0.0222], ["C", "4e", 0.398, 0.1869, 0.9607], ["C", "4e", 0.4399, 0.2165, 0.0383], ["C", "4e", 0.4579, 0.53, 0.4213], ["H", "4e", 0.0876, 0.6756, 0.4041], ["H", "4e", 0.1813, 0.6174, 0.5392], ["H", "4e", 0.3168, 0.1654, 0.4315], ["H", "4e", 0.3931, 0.113, 0.5676], ["S", "4e", 0.1211, 0.5866, 0.1742], ["S", "4e", 0.4013, 0.5801, 0.3234]], "relaxed_in": "r²SCAN+rVV10", "starting_structure": "a measured one from the Crystallography Open Database"}, "values": {"filled_shells": {"Pb 6s": {"electrons_per_atom": 2.0, "centre_eV": -7.34, "lower_mark_eV": -9.1, "upper_mark_eV": -2.0}, "Pb 6p": {"electrons_per_atom": 1.5, "centre_eV": null, "lower_mark_eV": null, "upper_mark_eV": -1.3}, "C 2p": {"electrons_per_atom": 3.1, "centre_eV": null, "lower_mark_eV": null, "upper_mark_eV": -1.8}, "H 1s": {"electrons_per_atom": 0.7, "centre_eV": -6.57, "lower_mark_eV": -10.7, "upper_mark_eV": -3.9}, "S 3p": {"electrons_per_atom": 4.4, "centre_eV": -2.84, "lower_mark_eV": -6.9, "upper_mark_eV": -0.6}}, "shares_within_0.3_eV_of_the_valence_band_top_percent": {"S 3p": 60, "C 2p": 28, "Pb 6s": 7, "Pb 6p": 2, "the rest": 2}, "shares_within_0.3_eV_of_the_conduction_band_bottom_percent": {"Pb 6p": 75, "S 3p": 9, "C 2p": 6, "the rest": 9}, "shares_of_the_highest_filled_state_percent": {"S 3p": 64, "C 2p": 23, "Pb 6s": 10, "Pb 6p": 1, "the rest": 2}, "shares_of_the_lowest_empty_state_percent": {"Pb 6p": 81, "C 2p": 5, "S 3p": 5, "the rest": 9}}, "ground_state": {"method": "r²SCAN+rVV10", "program": "our DFT code", "energy_above_hull_meV_per_atom": 177, "magnetic_order": "none"}, "notes_on_the_results": {"notes": ["Part of Pb 6p lies far down, among the s bands, which pull its lower mark down to −10.8 eV, and can pull its centre too, which comes out at −3.57 eV, so neither is given as a value.", "Part of C 2p lies far down, among the s bands, which pull its lower mark down to −12.5 eV, and can pull its centre too, which comes out at −6.01 eV, so neither is given as a value.", "Energies are from the valence-band top, and states are counted down to −12 eV, or −17 for Pb 6s, Pb 6p, C 2p and S 3p. A shell may have gaps between its marks, so its centre is a mean and needn't be a level. Weight in a distant band can pull a mark far out, and the centre too."]}, "run_times": {"this_property": ["Our DFT code, r²SCAN+rVV10 single point with density of states (52 atoms, 60 k-points, 352-point k-mesh for the density of states): 1.9 min on 16 vCPUs (AMD EPYC)."]}}